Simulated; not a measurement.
{"formula": "K4TlCl5", "space_group": "Immm", "property": "refractive index and optical absorption", "method": {"name": "r²SCAN with spin–orbit coupling, by independent particles, with the shift that would give HSE06's gap without the coupling, and without excitons, local fields or phonons", "program": "dft", "known_error": "In our tests it missed 15 measured gaps of compounds of Tl, Pb or Bi by 0.4 eV on average, mostly too low, and eight refractive indices were 4% too high."}, "notes": ["Each transition is smeared by 0.1 eV, which limits how well an onset is placed.", "In our tests on five halides of Tl or Pb, HSE06's gap with the coupling was 0.4 to 1.0 eV narrower than the measured one.", "The remaining notes are on the crystal's structure and ground state.", "Without spin–orbit coupling, the gap in r²SCAN+rVV10 of a halide of Tl or Pb is typically about 10% too narrow.", "With spin–orbit coupling a gap in r²SCAN+rVV10 is usually too narrow, so it needn't be nearer the real one than the gap without."], "values": {"refractive_index_at_long_wavelengths": 1.67, "electronic_permittivity": 2.8, "refractive_index_at_589_nm": 1.71, "refractive_index_at_589_nm_by_polarisation": {"along a": 1.7, "along b": 1.73, "along c": 1.7}, "birefringence_at_long_wavelengths": 0.029, "birefringence_at_589_nm": 0.039, "abbe_number": 27, "onset_of_direct_absorption_at_1_per_μm_eV": 4.42, "onset_above_band_gap_eV": 0.08, "onset_of_direct_absorption_at_10_per_μm_eV": 4.42, "direct_absorption_at_589_nm_per_μm": 0, "efficiency_of_an_ideal_solar_cell_0.5_μm_thick_by_direct_absorption_percent": 0.0}, "structure": {"cell": {"a": 4.417, "b": 6.261, "c": 22.201}, "sites": [["K", "4i", 0, 0, 0.2019], ["K", "4i", 0, 0, 0.4002], ["Tl", "2a", 0, 0, 0], ["Cl", "2d", 0.5, 0, 0.5], ["Cl", "4j", 0.5, 0, 0.1039], ["Cl", "4j", 0.5, 0, 0.301]], "relaxed_in": "r²SCAN+rVV10", "starting_structure": "a calculated one from the Alexandria database"}, "ground_state": {"method": "r²SCAN+rVV10", "program": "dft", "energy_above_hull_meV_per_atom": 8, "magnetic_order": "none"}, "notes_on_the_results": {"notes": ["Every transition is moved up by 0.51 eV, which without the coupling would make the least direct gap 4.87 eV, as in HSE06. The coupling narrows r²SCAN's least direct gap by 0.45 eV, to 3.90 eV, which the shift makes 4.42 eV. It narrows r²SCAN's band gap by 0.48 eV, and the same change turns the 4.81 eV in HSE06 into 4.34 eV.", "All polarisations reach 1 per μm together, at 4.42 eV.", "Up to 11 eV, the mean ε₂, smoothed by 0.1 eV, has peaks of 1.2 at 4.6 eV, 2.0 at 6.4 eV, 3.0 at 9.1 eV and 2.7 at 10.0 eV.", "Without the coupling, by the same functional and shift, absorption would reach 1 per μm at 4.87 eV, which is 0.06 eV above its band gap of 4.81 eV; the spread between polarisations would be 0.19 eV; the index at 589 nm would be 1.70; the Abbe number would be 30.1; a film's efficiency would be 0.0%."]}, "run_times": {"this_property": ["r²SCAN single point, 2 runs (10 atoms): 7 s (25 k-points) and 14 s (120 k-points) on 4 vCPUs (Intel Xeon).", "r²SCAN single point with band energies, 2 runs (10 atoms, 25 k-points): 13 s (bands at 31 k-points) and 15 s (bands at 53 k-points) on 4 vCPUs (Intel Xeon).", "HSE06 single point with band energies (10 atoms, 15 k-points, bands at 7 k-points): 19 s on 16 vCPUs (Intel Xeon).", "r²SCAN+SOC single point with band energies (10 atoms, 25 k-points, with a search for the band edges over many further k-points): 5 s on 16 vCPUs (AMD EPYC).", "r²SCAN+SOC single point with independent-particle optics (10 atoms, 100 k-points, 2,700-point k-mesh for the optics, 192 bands): 6.5 min on 16 vCPUs (Intel Xeon).", "r²SCAN single point with independent-particle optics (10 atoms, 100 k-points, 2,700-point k-mesh for the optics, 96 bands): 24 s on 16 vCPUs (AMD EPYC).", "r²SCAN single point with independent-particle optics (10 atoms, 64 k-points, 96 bands, k·p interpolation between the k-points): 43 s on 4 vCPUs (Intel Xeon).", "Together these used 2.1 vCPU-hours."]}}